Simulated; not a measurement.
{"formula": "CuSeF6", "space_group": "P-1", "property": "altermagnetism and spin splitting", "method": {"name": "r²SCAN+U (U = 3 eV on Cu)", "program": "dft", "known_error": "Its classing of a given order agreed with a second analysis for all 137 antiferromagnets in our tests, so it is as sure as the calculated order and structure."}, "notes": ["These values belong to the calculated collinear order, which may well not be the real one, and another order would have others.", "The remaining notes are on the crystal's structure and ground state.", "In our tests on five chlorides and bromides, the gap in r²SCAN with a U was up to 1.5 eV too narrow. We have tested no fluoride, whose gap may be several eV too narrow.", "r²SCAN+U can choose the wrong magnetic order, or give one to a crystal that really has none.", "With a U, an order of the d orbitals can distort a crystal far more than it really does."], "values": {"is_altermagnet": false, "largest_spin_moment_within_a_sphere_μB": 0.8}, "structure": {"cell": {"a": 4.999, "b": 5.086, "c": 5.373, "alpha": 91.81, "beta": 115.72, "gamma": 119.2}, "sites": [["Cu", "1a", 0, 0, 0], ["Se", "1g", 0, 0.5, 0.5], ["F", "2i", 0.1316, 0.8869, 0.7522], ["F", "2i", 0.1397, 0.7403, 0.2603], ["F", "2i", 0.4794, 0.6082, 0.7418]], "relaxed_in": "r²SCAN+U (U = 3 eV on Cu)", "starting_structure": "a calculated one from the Alexandria database"}, "ground_state": {"method": "r²SCAN+U", "program": "dft", "energy_above_hull_meV_per_atom": 143, "magnetic_order": "antiferromagnetic"}, "notes_on_the_results": {"notes": ["In the calculated order, spins are opposed in all of the Cu–Cu pairs at 5.00 Å and in all at 5.09 Å. The real crystal's pattern can be another.", "It isn't an altermagnet, since a translation takes one spin's atoms to the other's, which makes the two spins' bands the same at every k-point. None of the orders that were searched is one.", "The remaining notes are on the crystal's structure and ground state.", "The crystal's relaxation began in space group R-3 with 8 atoms in the primitive cell, and didn't keep that symmetry."]}}